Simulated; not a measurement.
{"defect": "a dangling bond on Ge, backed by three Ge", "passivant": "OH", "place": "0.6 Å into the Ge from interface 2, the lower (001) face of Ge under HfO₂", "stack": "HfO₂ on Ge(001)", "series": ["one dangling bond's passivants (at H107, a dangling bond on Ge, backed by three Ge) in a stack of HfO₂ on Ge(001), by the passivant", "OH on the dangling bonds in a stack of HfO₂ on Ge(001)"], "model": "The clean cell has 215 atoms and is 11.4 × 11.4 Å in the plane. It repeats 15 Å of Ge and 13 Å of amorphous HfO₂, with no vacuum. The cell is a periodic stack of 15 Å of Ge(001), at its own r²SCAN lattice in the plane, and 13 Å of amorphous HfO₂, of about 10.0 g/cm³. The channel's two faces have 24 Ge–O and 4 Ge–H bonds, and 2 Ge–Ge between their own atoms. The film has just enough oxygen to close every shell. The learned potentials NEP89 and PET-MAD melted the film and cooled it over about 160 ps, with restraints that kept the faces' chosen bonds, the layers and a small dipole, and kept it from crystallising. It was chosen from several such quenches for a clean gap and a weak field in the channel, in r²SCAN. r²SCAN made and undid 12 defects in it, to let it settle, and relaxed its atoms and its period. A real interface has many local structures, and this is only one model.", "method": "Plane-wave PAW DFT in our DFT code, with waves that fade out about a cutoff of 510 eV and end at 561, the one k-point (¼, ¼, ¼) and 0.01 eV of Gaussian smearing. The meta-GGA r²SCAN and the screened hybrid HSE06 each relaxed all the atoms, at a fixed lattice. The learned potential PET-MAD, which knows no charge, relaxed 8 starts of the bare defect and 54 with the passivant, and proposed their forms. Rough neutral single points, and then the relaxed states' orbitals, suggested which charges could be stable with the Fermi level between about -1.6 and 2.5 eV on HSE06's scale below. No charge past ±4 was tried, nor past ±2 in a cell that differs from the clean one only by an O atom or an added H. r²SCAN relaxed the likeliest forms, and any that were built by rule, with the charge +1, 0 or −1 when bare and 0, −1 or −2 with the passivant. In each charge that the passivated one held, it also relaxed any new form among the lowest two that another learned potential found from those forms and 32 or more distortions. For the passivated defect that search had two rounds, whose starts and forms are counted together, repeats included. The second had more and other distortions, and handed up to twice as many forms to r²SCAN. HSE06 relaxed the lowest of them, and further starts. Each charge's lowest state was then solved again with a free spin and a search for lower electronic states. A charge counts only if it stays at the defect, and its periodic images are removed by this study's own solution of Komsa and Pasquarello's model for layered dielectrics. The single points are only of the charges that HSE06 holds. So small a cell can't show a shallow level. A layer's band edges are calculated apart, in the same functional on a k-mesh, and lined up by the potential at its inner atoms. They are the bulk material's, and lack a thin layer's confinement, though a monolayer's are those of the lone sheet. A crystal's have r²SCAN's shift from spin–orbit coupling, which nothing else has, and a glass's lie in the tails of its bands. No energy has vibrations or temperature.", "known_errors": "Against 10 measured activation energies of H₂'s reaction with dangling bonds and of the H's loss, with zero-point terms, HSE06 was 0.35 eV off on average (16% of their size). That missed our marks, but beat predicting no change between like cases. The others' mean misses were: HISS 0.36 eV (17%), r²SCAN 0.39 eV (18%). At the Si and Ge of a channel, its barriers counted from H₂ in the gas were on average 0.33 eV too low (21%), and its energies to free an H atom 0.48 eV too high (18%). Some of the measured barriers count from H₂ dissolved in the oxide, which could move that first error by 0.1 eV (6%) either way. Those are all in Si, SiGe, SiC or SiO₂, and no other material's, passivant's or step's energy was checked. r²SCAN's anharmonic X–H stretches were on average 2.6% from 12 measured ones, some of them on free surfaces. That failed our check, as it did no better between like cases than predicting no change. Against 10 measured levels of dangling bonds at Si and SiC under SiO₂, HSE06 was 0.58 eV off on average (28% of the gap). That failed our check, as it did no better between like cases than predicting no change. On Si its +1/0 levels were on average 0.31 eV too low (28%), and its 0/−1 levels 0.13 eV too high (12%). On SiC those of a C adatom over a second-layer C, which may not be the measured centre, were 2.01 eV too high (62%). Against 46 measured levels of main-group defects in bulk crystals, placed in the middle of such stacks' channels, HSE06 gave a value for 43, and was 0.13 eV off on average (7% of the gap). That missed our marks, but beat predicting no change between like cases. Against 24 measured levels of transition metals placed likewise, HSE06 was 0.18 eV off on average (13% of the gap). That passed our check. Against 9 measured levels in insulators, which are less surely assigned, HSE06 gave a value for 7, and was 0.54 eV off on average (8% of the insulator's calculated gap), mostly too low. That missed our marks, but beat predicting no change between like cases. Against 36 measured valence offsets at insulators, HSE06 was 0.73 eV off on average (36% of their size), mostly too low. That missed our marks, but beat predicting no change between like cases. HSE06's isotropic hyperfine couplings were a median of 22% from 9 measured ones. That missed our marks, but beat predicting no change between like cases. This stack's HSE06 barrier for holes from Ge into amorphous HfO₂, as a mean over its interfaces, is 0.86 eV (32%) under the median of 6 laboratories' measurements, which span 0.6 eV. This stack's HSE06 barrier for electrons from Ge into amorphous HfO₂, as a mean over its interfaces, is 1.05 eV (53%) over the median of 3 laboratories' measurements. A 4×4 k-mesh moved r²SCAN's formation energies of seven defects by up to 0.03 eV (about 1%) in a stack on Si that is 12 Å wide, and a Si vacancy's by 0.18 eV (about 5%) in one of 11 Å. The search for forms had one round unless the method says two, and it can miss a lower one, above all in a glass. After one round, a harder search put some charge over 0.1 eV lower in r²SCAN in 18 of 70 random defects, by 0.55 eV on average (19% of those formation energies) and up to 1.3. After two, a third round did so in 8 of 50 others, by 0.47 eV on average (23% of those formation energies) and up to 1.0. A state with fewer than two unpaired electrons had our DFT code's light search for lower electronic states, and its standard one lowered none of 180 such states. In 139 defects, VASP's r²SCAN levels on the same structures differed by 0.02 eV on average (0.8% of the first layer's HSE06 gap). In 73 cases drawn at random, a wider search from another seed found a passivated form over 0.1 eV lower in r²SCAN for 21, by up to 3.44 eV (74% of its binding energy). In 69 cases, VASP's r²SCAN binding energy on the same structures differed by 0.03 eV on average (0.5%).", "notes": ["The stack was built round an H atom at this site, so a larger passivant may have less room than one that was there as the insulator grew.", "In each charge the search preferred forms in which the passivant stays as a cap on that atom. One with other bonds can be lower.", "In HSE06 the passivant isn't only a cap, as it also bonds to other atoms: in charge 0 and −1, Hf199. Such a charge's energies aren't those of one bond.", "In HSE06's charge −2 the passivant has left the defect's own atoms, and bonds to Hf199.", "Where a charge has rebonded, that goes into its binding and reaction energies too.", "At a level outside the gap of Ge, one of the two charges would in time give its carrier to those bands. It stays at the defect here, since this thin cell's gap is wider or its own atoms hold it.", "With the passivant: In HSE06's charge −2 every held start rebonded, so that the defect left the site at which it was made, or spread into the glass. A level to a charge that stayed includes that rearrangement, which needn't be undone when the carrier returns.", "With the passivant: In r²SCAN charge 0 lies 0.32 eV lower, by its relaxation alone, once the defect has moved to a site nearby, which isn't counted here.", "With the passivant: In charge −2 the atoms ended in different forms in HSE06 and r²SCAN, so part of their difference is one of structure.", "With the passivant: The defect may have further levels in its own layer's wider gap, since a charge whose orbital lies in the bands of Ge can't be kept on it here.", "With the passivant: In charge 0 it lies 0.5 Å into the amorphous HfO₂ from interface 2, the lower (001) face of Ge under HfO₂."], "conventions": "Edges, levels and orbitals count from each functional's own valence edge of Ge, where that layer comes nearest to the bare defect. A built-in field makes that edge vary with depth, which moves any energy that changes the charge. A binding energy is what it takes to remove the passivant, and a reaction energy is negative where passivation gives energy off. An energy at an edge or at mid-gap has the Fermi level there in Ge, and each defect in its lowest held charge. Atoms keep their numbers in the clean stack, added ones follow those, and z runs across the layers. Each near atom is at its periodic image nearest the defect, so a bond may cross the cell's edge. An IAO charge is an atom's charge in our DFT code's intrinsic atomic orbitals.", "band_edges_eV": {"HSE06": {"Ge": {"valence": 0.0, "conduction": 0.67}, "amorphous HfO₂": {"valence": -1.79, "conduction": 3.76}}, "HISS": {"Ge": {"valence": 0.0, "conduction": 0.93}, "amorphous HfO₂": {"valence": -2.1, "conduction": 4.25}}, "TASK": {"Ge": {"valence": 0.0, "conduction": 0.73}, "amorphous HfO₂": {"valence": -1.37, "conduction": 3.95}}, "r²SCAN": {"Ge": {"valence": 0.0, "conduction": 0.26}, "amorphous HfO₂": {"valence": -1.26, "conduction": 3.18}}, "G₀W₀ from HSE06, in the bulk crystal, on HSE06's scale, with no like correction to the defect's levels": {"known_error": "G₀W₀'s edges aren't shown to be better than the hybrids'.", "Ge": {"valence": -0.51, "conduction": 0.27}}}, "binding_energy_eV": {"against a free OH radical": {"with both in charge 0": {"HSE06": 4.22, "HISS": 4.33, "r²SCAN": 4.36}, "with both in charge −1": {"HSE06": 2.56, "HISS": 2.67, "r²SCAN": 2.75}, "at the valence edge": {"HSE06": 4.19, "HISS": 4.33, "r²SCAN": 4.12}, "at mid-gap": {"HSE06": 3.85, "HISS": 4.12, "r²SCAN": 3.99}, "at the conduction edge": {"HSE06": 3.52, "HISS": 3.65, "r²SCAN": 3.85}}}, "reaction_energy_at_mid-gap_eV": {"exchanging atoms with O₂ molecules and H₂ molecules": {"HSE06": -3.46, "HISS": -3.89, "r²SCAN": -3.54}, "from H₂O, giving off 1/2 H₂": {"HSE06": -0.85, "HISS": -1.13, "r²SCAN": -1.05}}, "effect on the gap of Ge": {"bare, it has the charge −1 across the gap, as a fixed charge or an ionised acceptor; with the passivant, it is neutral across the gap": ["HSE06", "TASK", "r²SCAN"], "bare, it has a deep level in the gap; with the passivant, it is neutral across the gap": ["HISS"]}, "lowest_held_charges_as_the_Fermi_level_rises_through_that_gap": {"bare": {"HSE06": ["−1"], "HISS": ["0", "−1"], "TASK": ["−1"], "r²SCAN": ["−1"]}, "passivated": {"HSE06": ["0"], "HISS": ["0"], "TASK": ["0"], "r²SCAN": ["0"]}}, "charge_transition_levels_eV": {"bare": {"+1/0": {"HSE06": -0.29, "HISS": -0.16, "TASK": -0.54, "r²SCAN": -0.5}, "0/−1": {"HSE06": -0.04, "HISS": 0.25, "TASK": -0.16, "r²SCAN": -0.24}}, "passivated": {"0/−1, which are never the lowest together in HSE06": {"HSE06": 1.63, "HISS": 1.91, "TASK": 1.85, "r²SCAN": 1.36}, "0/−2": {"HSE06": 1.05, "HISS": 1.29, "TASK": 0.94, "r²SCAN": 0.92}, "−1/−2, which are never the lowest together in HSE06": {"HSE06": 0.47, "HISS": 0.66, "TASK": 0.03, "r²SCAN": 0.48}}}, "agreement_of_the_functionals": {"spread_of_the_binding_energy_at_mid-gap": "0.27 eV, or 7% of HSE06's binding energy", "all_give_the_reaction_with_the_elements_one_sign": true}, "bare_at_mid-gap_in_HSE06": [{"charge": "−1", "net_spin_moment_mu_B": 0, "atoms": [{"atom": "Ge5", "bonds_angstrom": {"Ge10": 2.511, "Ge13": 2.515, "Ge4": 2.609}, "bond_angles_degrees": [90.8, 93.7, 94.9], "iao_charge": -0.16, "iao_charge_in_the_clean_stack": 0.05}], "largest_move_of_a_host_atom_angstrom": {"within 5 Å": 0.51, "beyond": 0.06}, "included_correction_for_periodic_images_eV": 0.04}], "passivated_in_HSE06": [{"charge": "0", "net_spin_moment_mu_B": 0, "atoms": [{"atom": "O216", "bonds_angstrom": {"H217": 0.973, "Ge5": 1.828, "Hf199": 2.399}, "bond_angles_degrees": [90.5, 116.9, 152.3], "iao_charge": -0.75}, {"atom": "H217", "bonds_angstrom": {"O216": 0.973}, "iao_charge": 0.41}, {"atom": "Ge5", "bonds_angstrom": {"O216": 1.828, "Ge13": 2.425, "Ge10": 2.453, "Ge4": 2.579}, "bond_angles_degrees": [100.9, 105.3, 108.0, 108.3, 116.3, 117.5], "iao_charge": 0.43, "iao_charge_in_the_clean_stack": 0.05}], "new_bonds_angstrom": {"Ge5–O216": 1.83, "Hf199–O216": 2.4, "O216–H217": 0.97}, "largest_move_of_a_host_atom_angstrom": {"within 5 Å": 0.26, "beyond": 0.13}, "included_correction_for_periodic_images_eV": 0.0, "near_atoms_angstrom": {"O216": [0.45, 0.07, -0.3], "H217": [0.0, -0.51, -0.94], "Ge5": [-0.45, 0.44, 1.25], "O121": [0.93, -0.78, -2.65], "Hf199": [2.41, 0.09, -1.68], "Ge10": [-1.42, -1.48, 2.43], "Ge13": [1.35, 1.33, 2.61], "Ge4": [-2.33, 2.2, 1.14], "O108": [2.86, -1.86, -0.3], "O110": [3.04, 1.76, -0.35], "O206": [-2.48, -0.99, -2.37], "O111": [-0.7, 2.34, -2.66], "O176": [1.75, 2.1, -2.56], "Ge8": [2.51, 2.72, 1.01], "O101": [1.1, 3.67, 0.35], "Hf129": [-1.75, 0.78, -3.38], "O106": [-2.93, 2.57, -0.42], "O141": [-0.63, -3.35, -2.69], "Hf123": [1.2, -2.61, -3.6], "Ge18": [-2.83, -0.15, 3.94], "Ge23": [-0.01, 2.8, 3.99]}}, {"charge": "−1", "net_spin_moment_mu_B": 1, "atoms": [{"atom": "O216", "bonds_angstrom": {"H217": 1.008, "Ge5": 1.976, "Hf199": 2.114}, "bond_angles_degrees": [102.1, 121.8, 131.5], "iao_charge": -0.77}, {"atom": "H217", "bonds_angstrom": {"O216": 1.008}, "iao_charge": 0.37}, {"atom": "Ge5", "bonds_angstrom": {"O216": 1.976, "Ge13": 2.461, "Ge10": 2.499, "Ge4": 2.758}, "bond_angles_degrees": [85.1, 97.4, 98.2, 98.9, 114.8, 146.8], "iao_charge": 0.25, "iao_charge_in_the_clean_stack": 0.05}, {"atom": "O108", "bonds_angstrom": {"Ge6": 1.746, "Hf185": 2.09}, "bond_angles_degrees": [106.9], "iao_charge": -0.82, "iao_charge_in_the_clean_stack": -0.84}, {"atom": "Hf199", "bonds_angstrom": {"O121": 1.993, "O158": 2.087, "O176": 2.098, "O178": 2.102, "O216": 2.114, "O110": 2.246}, "iao_charge": 1.56, "iao_charge_in_the_clean_stack": 1.57}], "new_bonds_angstrom": {"Ge5–O216": 1.98, "O121–Hf129": 2.75, "Hf123–O178": 2.5, "Hf199–O216": 2.11, "O216–H217": 1.01}, "broken_bonds_angstrom": {"O108–Hf199": 3.26}, "largest_move_of_a_host_atom_angstrom": {"within 5 Å": 0.64, "beyond": 0.32}, "hirshfeld_spins": {"Ge5": 0.26, "Ge4": 0.17, "O216": 0.08, "Ge12": 0.06}, "hyperfine_couplings_MHz": [{"atom": "Ge5", "isotope": "Ge-73", "isotropic": -373.0, "principal_values": [-389.1, -367.9, -362.0]}, {"atom": "Ge4", "isotope": "Ge-73", "isotropic": -193.6, "principal_values": [-208.6, -186.4, -185.8]}, {"atom": "O216", "isotope": "O-17", "isotropic": -94.6, "principal_values": [-120.0, -82.0, -81.8]}, {"atom": "Ge12", "isotope": "Ge-73", "isotropic": -34.2, "principal_values": [-39.2, -32.4, -31.1]}], "localised_orbitals": [{"eV": 0.54, "spin": "up", "filling": 1.0, "share_on_the_near_atoms": 0.59, "largest_shares": {"Ge5": 0.22, "Ge4": 0.16, "O216": 0.06, "Ge9": 0.06}}], "included_correction_for_periodic_images_eV": 0.03}, {"charge": "−2", "net_spin_moment_mu_B": 0, "atoms": [{"atom": "O216", "bonds_angstrom": {"H217": 0.986, "Hf199": 1.98}, "bond_angles_degrees": [105.0], "iao_charge": -0.82}, {"atom": "H217", "bonds_angstrom": {"O216": 0.986}, "iao_charge": 0.36}, {"atom": "Ge5", "bonds_angstrom": {"Ge13": 2.511, "Ge10": 2.521, "Ge4": 2.59}, "bond_angles_degrees": [90.5, 95.2, 97.3], "iao_charge": -0.08, "iao_charge_in_the_clean_stack": 0.05}, {"atom": "O93", "bonds_angstrom": {"Ge82": 1.711, "Hf214": 2.068}, "bond_angles_degrees": [140.8], "iao_charge": -0.8, "iao_charge_in_the_clean_stack": -0.8}, {"atom": "Hf137", "bonds_angstrom": {"O172": 2.003, "O167": 2.014, "O186": 2.035, "O211": 2.043, "O115": 2.116, "O89": 2.499}, "iao_charge": 1.53, "iao_charge_in_the_clean_stack": 1.56}, {"atom": "O108", "bonds_angstrom": {"Ge6": 1.732, "Hf185": 2.069}, "bond_angles_degrees": [107.7], "iao_charge": -0.81, "iao_charge_in_the_clean_stack": -0.84}, {"atom": "Hf199", "bonds_angstrom": {"O216": 1.98, "O121": 2.023, "O158": 2.095, "O178": 2.134, "O176": 2.161, "O110": 2.279}, "iao_charge": 1.53, "iao_charge_in_the_clean_stack": 1.57}, {"atom": "Hf119", "bonds_angstrom": {"O159": 1.975, "O192": 1.993, "O195": 2.02, "O151": 2.022, "O204": 2.08}, "iao_charge": 1.52, "iao_charge_in_the_clean_stack": 1.56}], "new_bonds_angstrom": {"Hf123–O178": 2.56, "O125–Hf202": 2.29, "Hf131–O198": 2.22, "Hf199–O216": 1.98, "O216–H217": 0.99}, "broken_bonds_angstrom": {"O93–Hf137": 3.25, "O108–Hf199": 3.42, "Hf119–O125": 2.94, "Hf119–O190": 3.4, "Hf128–O196": 3.09, "O150–Hf202": 3.09, "O151–Hf177": 2.99, "Hf153–O198": 3.1}, "largest_move_of_a_host_atom_angstrom": {"within 5 Å": 0.98, "beyond": 0.68}, "localised_orbitals": [{"eV": -0.1, "spin": "both", "filling": 1.0, "share_on_the_near_atoms": 0.6, "largest_shares": {"Ge5": 0.29, "Ge4": 0.11, "Ge9": 0.05, "Ge10": 0.04}}], "included_correction_for_periodic_images_eV": 0.1}], "hydrogen's_vibrations_in_r²SCAN": {"charge": "0", "stretches_with_only_that_bond's_atoms_moving_per_cm": [{"bond": "O216–H217", "length_angstrom": 0.977, "with_H": {"harmonic": 3544, "anharmonic_fundamental": 3337}, "with_D": {"harmonic": 2580, "anharmonic_fundamental": 2470}}]}, "higher_forms_with_the_passivant": {"charge 0": {"HSE06": [{"eV_higher": 0.12, "net_spin_moment_mu_B": 0, "new_bonds_angstrom": {"Ge5–O216": 1.82, "Hf199–O216": 2.4, "O216–H217": 1.0}, "broken_bonds_angstrom": {"O111–Hf160": 3.1}}], "r²SCAN": [{"eV_higher": 0.1, "net_spin_moment_mu_B": 0, "new_bonds_angstrom": {"Ge5–O216": 1.83, "Hf199–O216": 2.38, "O216–H217": 1.0}, "broken_bonds_angstrom": {"O111–Hf160": 3.1}}]}}, "run_times": ["r²SCAN relaxation in our DFT code, 23 runs (214 to 216 atoms): 202 to 1,180 s each on 16 vCPUs (AMD EPYC, Intel Xeon, Intel Xeon 6975P-C).", "search of the defect's forms with the learned potential PET-MAD, 3 runs (214 to 216 atoms): 139 to 378 s each on 16 vCPUs (AMD EPYC).", "r²SCAN single point with a search for lower states in our DFT code, 7 runs (214 to 216 atoms): 178 to 524 s each on 32 vCPUs (AMD EPYC, Intel Xeon).", "r²SCAN rough single points on the proposed forms in our DFT code, 3 runs (214 to 216 atoms): 74 to 391 s each on 16 vCPUs (AMD EPYC, Intel Xeon).", "HSE06 relaxation in our DFT code (215 atoms): 27 s on one H200.", "HSE06 single point with a search for lower states in our DFT code, 4 runs (214 to 215 atoms): 62 to 68 s each on one H200.", "HSE06 relaxation in our DFT code, 7 runs (214 to 216 atoms): 314 to 1,593 s each on 32 vCPUs (AMD EPYC, Intel Xeon).", "HISS single point with a search for lower states in our DFT code, 4 runs (214 to 215 atoms): 72 to 97 s each on one H200.", "TASK single point with a search for lower states in our DFT code, 4 runs (214 to 215 atoms): 187 to 402 s each on 32 vCPUs (AMD EPYC, Intel Xeon).", "relaxations with a learned potential, and not DFT, 6 runs (216 atoms): 8 to 17 s each on one shared H100.", "HSE06 single point with a search for lower states in our DFT code, 3 runs (216 atoms): 62 to 68 s each on one H100.", "HISS single point with a search for lower states in our DFT code, 3 runs (216 atoms): 78 to 85 s each on one H100.", "TASK single point with a search for lower states in our DFT code, 3 runs (216 atoms): 19 to 20 s each on one H100.", "r²SCAN relaxation in our DFT code (215 atoms): 15 s on one H100.", "r²SCAN displacements of hydrogen in our DFT code (216 atoms): 440 s on 16 vCPUs (AMD EPYC)."]}